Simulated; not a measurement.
{"material": "Ruddlesden–Popper Sr₂TiO₄ with 1 Pb for Sr in 4 formula units, stress-free", "wanted": "its permittivity, soft modes and gap, as a capacitor's dielectric", "series": ["Ruddlesden–Popper Sr₂TiO₄ with 1 M for Sr in 4 formula units, stress-free: M changes", "Ruddlesden–Popper Sr₂TiO₄ with n times 1 Pb for Sr, in the lowest arrangement found, stress-free: the share changes"], "method": "Plane-wave PAW DFT in VASP 6.6.1 (a patched build, r10), at 0 K and without spin, in a neutral periodic cell, Sr₇PbTi₄O₁₆. It has a cutoff of 600 eV, mostly the GW potentials, a correction for Pulay stress, and 8 k-points, moved a quarter of a step off Γ. The learned potential PET-MAD searched for distortions from 34 shaken starts, and PBEsol relaxed its lowest minimum. Each functional relaxed the atoms and the lattice itself, and went on downhill wherever a vibration at Γ was unstable, alone or with a strain, whose stiffness was taken from the learned potential. So only distortions with this cell's period were tried. Force constants are by central differences: along all 81 directions in PBEsol, and along the soft and polar ones (19 in r²SCAN+rVV10 and 21 in the LDA) in the others, with PBEsol's between the rest. Optical permittivities and Born charges are by perturbation theory, which VASP doesn't have for meta-GGAs. So each permittivity that is labelled r²SCAN+rVV10 has that functional's structure and forces, but PBEsol's optical part and Born charges on that structure. For fields of 1 MV/cm, the atoms are relaxed at fixed strain under the field's forces on their zero-field Born charges, with the symmetry that the field leaves. Gaps are on a finer mesh through Γ. A hybrid's is for the r²SCAN+rVV10 structure, as PBEsol's gap there plus the hybrid's change from it on a coarse mesh. The dielectric-dependent hybrid is PBE0 with its share of exact exchange set to 1 over PBEsol's mean optical permittivity there.", "definitions": "Permittivities are relative and at fixed strain, for one domain with classical ions at 0 K, and have no part from moving walls, hopping defects or carriers. a, b and c are the conventional axes of the ideal Ruddlesden–Popper structure, as this cell deforms them. Where it shears them, values along a, b and c are along the three perpendicular directions that lie nearest to them. A mean is a third of the trace. A numerical range is for every force constant being 0.1 eV/Å² stiffer or softer, and a permittivity is given as over a value where a direction that carries a dipole is too flat to resolve. The permittivity between two fields is the change in electric displacement over the change in field, each applied to the relaxed cell. An axis's soft mode is the lowest transverse vibration that gives at least a tenth of the ions' permittivity along it, or else the one that gives most. Where several give about a tenth, a slight change in the forces can change which that is. A negative frequency is an imaginary one. A polar distortion is one that allows a polarisation which the ions on their ideal sites wouldn't, and may be only a dopant's off-centring. Shifts are from the nearest ideal sites, less the anions' mean shift. Their polarisation has no part from the electrons, and includes that of the atoms that move around a dopant or vacancy, which isn't ferroelectricity. Space groups hold within 0.012 Å, and coordinations are Hoppe's effective ones. A cell's framework is the bonds of the cations on Ti's sites, up to 1.3 times each one's mean length. The cell counts as its phase while it keeps most of the ideal framework's bonds, gains few others, and keeps roughly its shape, so it may be tilted, distorted, or rebuilt around a dopant.", "known_errors": ["Against measurements, where the first method is judged by marks that were set beforehand. In these checks alone, a cell with any polar distortion counts as having a 1/ε of 0, since none of the measured crystals is ferroelectric.", "1/ε of titanates and KTaO₃ at room temperature, in r²SCAN+rVV10, PBEsol and the LDA: 5 values are off by a mean 46%, 61% and 32%, or with signs −43%, −61% and −12% (mark 20%). That misses. Scored again afterwards, with each polar cell's own permittivity: 5 values are off by a mean 36%, 42% and 32%, or with signs −33%, −41% and −12%.", "1/ε of rutile, titanates and BaZrO₃ under 50 K, in r²SCAN+rVV10, PBEsol and the LDA: 6 values are off by a mean 32%, 49% and 31%, or with signs −27%, −49% and −2.7% (mark 20%). That misses.", "1/ε between undoped oxides or their axes, in r²SCAN+rVV10, PBEsol and the LDA: 20 changes are off by 23%, 24% and 26% of their mean size (mark 50%); the sign is right in 20, 20 and 20 of 20 (mark 80%). That passes. Scored again afterwards, with each polar cell's own permittivity: 20 changes are off by 24%, 26% and 26% of their mean size; the sign is right in 20, 19 and 20 of 20.", "1/ε with doping or alloying, in rutile, perovskites and MgO, where Al in rutile has only a sign, in r²SCAN+rVV10, PBEsol and the LDA: 7 changes are off by 132%, 122% and 136% of their mean size (mark 50%); the sign is right in 8, 5 and 7 of 10 (mark 80%). That misses. Scored again afterwards, with each polar cell's own permittivity: 7 changes are off by 62%, 72% and 63% of their mean size; the sign is right in 8, 6 and 7 of 10.", "Whether a crystal, alloy or strained film is ferroelectric when cold, in r²SCAN+rVV10, PBEsol and the LDA: it's right in 17, 15 and 17 of 19 (mark 80%). That passes.", "SrTiO₃'s permittivity between ±1 MV/cm at room temperature, from a fit that is probably extrapolated, and which of two directions in rutile a field lowers more, in r²SCAN+rVV10, PBEsol and the LDA: 1 value is off by 39%, 54% and 17%, or with signs 39%, 54% and 17% (mark 30%); the sign is right in 1, 1 and 1 of 1 (mark 100%). That misses.", "Undoped oxides' soft modes at room temperature, in r²SCAN+rVV10, PBEsol and the LDA: 11 values are off by a mean 17%, 27% and 15%, or with signs −14%, −27% and −9% (mark 15%). That misses.", "Undoped oxides' lattice constants at room temperature, in r²SCAN+rVV10, PBEsol and the LDA: 12 values are off by a mean 0.2%, 0.3% and 1.2%, or with signs −0.2%, −0.3% and −1.2% (mark 0.5%). That passes.", "Undoped oxides' optical permittivity, which for the first method is PBEsol's on its structure, in r²SCAN+rVV10, PBEsol and the LDA: 7 values are off by a mean 15%, 16% and 15%, or with signs 15%, 16% and 15% (mark 10%). That misses.", "Undoped oxides' gaps, mostly optical ones, in HSE06, the dielectric-dependent hybrid, r²SCAN+rVV10, PBEsol and the LDA: 18 values are off by a mean 8%, 6%, 29%, 42% and 40%, or with signs −2.6%, 3.0%, −29%, −42% and −40% (mark 10%); 11 changes are off by 38%, 20%, 38%, 48% and 43% of their mean size (mark 50%); the sign is right in 10, 11, 10, 9 and 10 of 11 (mark 80%). That passes.", "A ferroelectric cell's permittivity is that of one frozen domain. So a dopant or strain that makes it more polar can lower it here, and yet raise it at room temperature, by bringing the Curie point nearer. No such permittivity has a check against measurements.", "A finer k-mesh moved a soft mode's force constant by up to 0.1 eV/Å² in rutile, anatase and SrTiO₃, which is about 3% of a permittivity of 100, and 30% of one of 1,000. Equivalent axes can differ by as much. Four cases were repeated whole on finer meshes, which moved their gaps by under 1%.", "In the first 63 repeats in Quantum ESPRESSO, with other potentials, PBEsol's 1/ε differed by a median 3%. Soft crystals differed more: KTaO₃'s permittivity was about 330 here and 2,500 there, and BaO's 109 and 75.", "A doped cell is one arrangement, and not an average over them. So the arrangement, and the cell's shape, can decide the sign of a change, and of a trend with the share.", "The learned potential slightly favours polar forms. Of the first 135 cells that were searched again from another seed, two ended lower, by 1 and 4 meV per formula unit. "], "doubts": ["Some of these results are doubtful; see the notes after them."], "static_permittivity_along_a_b_c": {"r²SCAN+rVV10": [67.7, 84.0, 22.6], "PBEsol": [82.0, 103, 23.6], "LDA": [67.9, 79.0, 21.8]}, "mean_static_permittivity": {"r²SCAN+rVV10": 58.1, "PBEsol": 69.4, "LDA": 56.3}, "optical_permittivity_along_a_b_c": {"PBEsol on the r²SCAN+rVV10 structure": [5.51, 5.56, 5.11], "PBEsol": [5.51, 5.55, 5.12], "LDA": [5.55, 5.58, 5.14]}, "along b (the most polarisable axis in PBEsol)": {"static_permittivity's_numerical_range": {"r²SCAN+rVV10": [80.5, 88.0], "PBEsol": [97.1, 109], "LDA": [75.7, 82.8]}, "permittivity_between_fields_of_±1_MV_per_cm": {"r²SCAN+rVV10": 80.2, "PBEsol": 94.4, "LDA": 76.8}, "polarisation_gained_in_each_field_uC_per_cm2": {"r²SCAN+rVV10": [7.01, 7.01], "PBEsol": [8.27, 8.27], "LDA": [6.71, 6.71]}, "energy_stored_in_each_field_J_per_cm3": {"r²SCAN+rVV10": [3.42, 3.42], "PBEsol": [3.96, 3.96], "LDA": [3.3, 3.3]}}, "soft_mode_along_a_b_c_per_cm": {"r²SCAN+rVV10": [139, 142, 211], "PBEsol": [121, 119, 203], "LDA": [134, 135, 212]}, "its_share_of_the_ions'_permittivity": {"r²SCAN+rVV10": [0.34, 0.49, 0.21], "PBEsol": [0.33, 0.14, 0.21], "LDA": [0.27, 0.22, 0.11]}, "the_cell's_lowest_and_highest_optical_vibration_per_cm": {"PBEsol": [63, 810]}, "gap_eV": {"r²SCAN+rVV10": 1.47, "PBEsol": 1.13, "LDA": 1.01, "HSE06": 2.3, "dielectric-dependent hybrid": 2.53}, "dielectric-dependent_hybrid's_share_of_exact_exchange": 0.185, "space_group": {"r²SCAN+rVV10": "Cm, with a polar distortion", "PBEsol": "Cm, with a polar distortion", "LDA": "Cm, with a polar distortion"}, "a_b_c_A": {"r²SCAN+rVV10": [3.884, 3.877, 12.599], "PBEsol": [3.881, 3.874, 12.543], "LDA": [3.841, 3.837, 12.423]}, "angles_deg": {"r²SCAN+rVV10": [90.0, 90.5, 90.0], "PBEsol": [90.0, 90.5, 90.0], "LDA": [90.0, 90.4, 90.0]}, "volume_per_formula_unit_A3": {"r²SCAN+rVV10": 94.86, "PBEsol": 94.28, "LDA": 91.54}, "mean_polar_shift_of_Ti_along_a_b_c_A": {"r²SCAN+rVV10": [-0.026, 0.0, 0.002], "PBEsol": [-0.024, 0.0, 0.003], "LDA": [-0.02, 0.0, 0.004]}, "polarisation_of_the_ions'_shifts_by_formal_charges_uC_per_cm2": {"r²SCAN+rVV10": 4.7, "PBEsol": 4.4, "LDA": 4.1}, "mean_angle_at_the_anions_that_join_octahedra_deg": {"r²SCAN+rVV10": 178.0, "PBEsol": 177.9, "LDA": 178.0}, "what_explains_them_in_r²SCAN+rVV10": {"by_element": {"Sr": {"mean_bond_A": 2.663, "shortest_bond_A": 2.459, "coordination": 8.7, "largest_shift_A": 0.05, "mean_PBEsol_born_charge_along_a_b_c_e": [2.4, 2.39, 2.74]}, "Pb": {"mean_bond_A": 2.587, "shortest_bond_A": 2.41, "coordination": 6.7, "largest_shift_A": 0.23, "mean_PBEsol_born_charge_along_a_b_c_e": [3.18, 3.33, 3.51]}, "Ti": {"mean_bond_A": 1.954, "shortest_bond_A": 1.889, "coordination": 5.9, "largest_shift_A": 0.06, "mean_PBEsol_born_charge_along_a_b_c_e": [6.95, 7.05, 5.19]}, "O": {"largest_shift_A": 0.18, "mean_PBEsol_born_charge_along_a_b_c_e": [-2.99, -3.02, -2.72]}}, "framework's_bonds": {"ideal": 24, "lost": 0, "new": 0}, "valence_edge": {"over_the_mean_potential_at_the_oxygen_cores_eV": 122.81, "elements'_shares": {"O": 0.65, "Pb": 0.32}}, "conduction_edge": {"over_the_mean_potential_at_the_oxygen_cores_eV": 124.29, "elements'_shares": {"Ti": 0.95}}}, "changes": {"from": "Ruddlesden–Popper Sr₂TiO₄, stress-free", "1000 over the mean static permittivity": {"r²SCAN+rVV10": -1.6, "PBEsol": -1.0, "LDA": -1.7, "methods_agree_on_the_sign": "yes"}, "the permittivity between fields of ±1 MV/cm along the most polarisable axis": {"r²SCAN+rVV10": 12.8, "PBEsol": 12.3, "LDA": 11.0, "methods_agree_on_the_sign": "yes"}, "the gap, in eV": {"r²SCAN+rVV10": -0.96, "PBEsol": -0.87, "LDA": -0.98, "HSE06": -1.25, "dielectric-dependent hybrid": -1.29, "methods_agree_on_the_sign": "yes"}}, "r²SCAN+rVV10_structure": {"cell_A": [[3.884, 3.877, -0.019], [3.884, -3.877, -0.019], [0.06, 0.0, -12.599]], "fractional_positions": {"Sr": "0.0016 0.5016 0.1437; 0.4999 0.9999 0.1461; 0.5013 0.0013 0.8556; 0.9966 0.9960 0.6453; 0.9995 0.9988 0.3542; 0.4960 0.4966 0.6453; 0.4988 0.4995 0.3542", "Pb": "0.9811 0.4811 0.8458", "Ti": "0.9972 0.4972 0.4970; 0.4978 0.9978 0.4995; 0.0000 0.9991 0.0025; 0.4991 0.5000 0.0025", "O": "0.9908 0.4908 0.6546; 0.9980 0.4980 0.3412; 0.2463 0.2463 0.4992; 0.0083 0.9992 0.1590; 0.9956 0.0342 0.8424; 0.4944 0.9944 0.6579; 0.4988 0.9988 0.3423; 0.2598 0.2530 0.0030; 0.2461 0.7461 0.4996; 0.2589 0.7589 0.9988; 0.7461 0.2461 0.4989; 0.7463 0.7463 0.4992; 0.4992 0.5083 0.1590; 0.5342 0.4956 0.8424; 0.7530 0.7598 0.0030; 0.7552 0.2552 0.0076"}}, "notes_on_the_results": {"doubts": ["In r²SCAN+rVV10, PBEsol and the LDA the cell is polar, so its permittivity may be a frozen ferroelectric's, and far from that at room temperature."]}, "run_times": ["a search with the learned potential PET-MAD (28 atoms): 75 s on 16 vCPUs (Intel Xeon).", "PBEsol relaxation in VASP, 2 runs (28 atoms): 290 to 324 s each on 16 vCPUs (AMD EPYC).", "PBEsol forces on displaced atoms in VASP, 6 runs (28 atoms): 882 to 1,416 s each on 16 vCPUs (AMD EPYC, Intel Xeon).", "r²SCAN+rVV10 relaxation in VASP (28 atoms): 1,068 s on 16 vCPUs (AMD EPYC).", "PBEsol permittivity and Born charges by perturbation theory in VASP, 2 runs (28 atoms): 1,359 to 1,904 s each on 16 vCPUs (AMD EPYC).", "r²SCAN+rVV10 forces on displaced atoms in VASP, 5 runs (28 atoms): 589 to 1,550 s each on 16 vCPUs (AMD EPYC, Intel Xeon).", "r²SCAN+rVV10 relaxation under constant forces in VASP (28 atoms): 1,090 s on 16 vCPUs (AMD EPYC).", "r²SCAN+rVV10 levels on a fine mesh in VASP (28 atoms): 637 s on 16 vCPUs (Intel Xeon).", "PBEsol relaxation under constant forces in VASP (28 atoms): 396 s on 16 vCPUs (AMD EPYC).", "PBEsol levels on a fine mesh in VASP, 2 runs (28 atoms): 279 to 340 s each on 16 vCPUs (AMD EPYC, Intel Xeon).", "LDA relaxation in VASP (28 atoms): 229 s on 16 vCPUs (AMD EPYC).", "LDA forces on displaced atoms in VASP, 4 runs (28 atoms): 164 to 614 s each on 16 vCPUs (AMD EPYC).", "LDA permittivity and Born charges by perturbation theory in VASP (28 atoms): 2,950 s on 16 vCPUs (AMD EPYC).", "LDA relaxation under constant forces in VASP (28 atoms): 411 s on 16 vCPUs (AMD EPYC).", "LDA levels on a fine mesh in VASP (28 atoms): 382 s on 16 vCPUs (AMD EPYC).", "HSE06 single point in VASP (28 atoms): 1,262 s on 32 vCPUs (AMD EPYC).", "dielectric-dependent hybrid single point in VASP (28 atoms): 967 s on 32 vCPUs (AMD EPYC)."]}